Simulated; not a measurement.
{"formula": "Sc2NiSe", "space_group": "Cmcm", "property": "Bader charges", "method": {"name": "r²SCAN, with Bader's analysis of the density", "program": "our DFT code", "known_error": "In our tests on over 100 crystals, our DFT code's and VASP's mean charges of an element differed by 0.01 e in the median, and by about 0.3 e at most, in perchlorates, where our DFT code's match a calculation with all the electrons."}, "notes": ["A Bader charge is not an oxidation state: in a salt it's usually smaller, and in an alloy it also counts how the atoms share the space.", "Our own script averages the atoms' charges, and gives any maximum of the density on a bond between two like atoms of a non-metal or metalloid to those atoms.", "Electrons between the atoms, as in an electride, count as an atom's unless the density has a maximum there."], "values": {"mean_charges_e": {"Sc": 1.55, "Ni": -1.65, "Se": -1.45}, "mean_basin_volumes_Å3": {"Sc": 11.6, "Ni": 22.6, "Se": 28.5}}, "structure": {"cell": {"a": 3.668, "b": 20.467, "c": 3.956}, "sites": [["Sc", "4c", 0, 0.059, 0.25], ["Sc", "4c", 0, 0.3348, 0.25], ["Ni", "4c", 0, 0.4629, 0.25], ["Se", "4c", 0, 0.1923, 0.25]], "relaxed_in": "r²SCAN", "starting_structure": "a calculated one from the Alexandria database"}, "ground_state": {"method": "r²SCAN", "program": "our DFT code", "energy_above_hull_meV_per_atom": 40, "magnetic_order": "none"}, "run_times": {"this_property": ["Our DFT code, r²SCAN single point with Bader charges (8 atoms, 640 k-points): 42 s on 4 vCPUs (AMD EPYC)."]}}